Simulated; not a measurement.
{"formula": "InGa7Sb8", "space_group": "F-43m", "property": "barrier to an ion's migration", "of": {"ion": "Sb", "charge": -3, "mechanism": "vacancy", "path": "the easiest"}, "method": {"name": "HSE06 in a supercell, on paths from nudged elastic bands in the learned potential PET-MAD", "program": "The DFT code, with UPET 0.3.1 and ASE 3.30 for the paths", "known_error": "In our tests on 21 barriers of charged defects in insulators, nearly all of them vacancies, HSE06 missed the measured one by 0.16 eV on average and was too low in 17, where r²SCAN missed by 0.13 eV; none of those had a charge of over 2, for which supercells err more."}, "notes": ["Those differ slightly, which adds to the error of any difference between the runs, and can by itself fail a check.", "The values leave out spin–orbit coupling.", "The remaining notes are on the crystal's structure and ground state.", "With spin–orbit coupling a gap in r²SCAN+rVV10 is usually too narrow, so it needn't be nearer the real one than the gap without."], "caution": "The crystal's structure or ground state is in some doubt; see the notes after the results.", "values": {"barrier_eV": null}, "structure": {"cell": {"a": 12.317}, "sites": [["In", "4a", 0, 0, 0], ["Ga", "4b", 0.5, 0.5, 0.5], ["Ga", "24g", 0.0002, 0.25, 0.25], ["Sb", "16e", 0.375, 0.375, 0.375], ["Sb", "16e", 0.8707, 0.8707, 0.8707]], "relaxed_in": "r²SCAN+rVV10", "starting_structure": "an ordered model of a disordered alloy, made by putting other elements into a structure from the Materials Project or the Crystallography Open Database and relaxing it with the learned potential PET-OMat"}, "ground_state": {"method": "r²SCAN+rVV10", "program": "dft", "energy_above_hull_meV_per_atom": 10, "magnetic_order": "none"}, "notes_on_the_results": {"notes": ["No barrier is given, since with the charge of Sb as a simple ion, the vacancy's supercell has no gap left in HSE06, so either that isn't its charge, a level is partly filled, or the supercell is too small.", "The search ran in the learned potential PET-MAD, in a supercell of 64 atoms that repeats every 12.3 Å, with the crystal's lattice held. The vacancy is made by removing Sb³⁻, against a uniform background charge. A real vacancy may take a lower charge than that. The lattice is r²SCAN+rVV10's, and HSE06's own could give another barrier. Nothing is added to HSE06 for the dispersion forces that the ground state's method has.", "r²SCAN+rVV10 by the DFT code ran first, and put the saddle that seems to limit the path at 2.04 eV, with no correction for the cell's size. That isn't HSE06's value.", "As the potential relaxes it in this supercell, without DFT, the vacancy is lowest at Sb2 (1 atom of In has moved 1.6 Å). It is 1.19 eV higher at Sb1.", "Energies are counted from the vacancy's lowest form, and the potential's values, in the same supercell, are in brackets. Those values and all of the potential's other figures below come from structures that the potential relaxed and DFT didn't. The vacancy's hops calculated in HSE06 are one from Sb2 to Sb2, of 4.50 Å along ⟨110⟩, with its saddle at 1.82 eV (2.49); one from Sb2 to Sb2, of 4.21 Å along ⟨110⟩, at 1.96 eV (2.30).", "DFT's steps broke off before they had settled the saddle at 1.96 eV and the saddle at 1.82 eV, so each of those energies is only the last step's, and is no result. The potential's own energies, on structures that it relaxed and DFT didn't, give 2.49 eV in this supercell. Taken as they stand, DFT's give a path in all three directions at 1.96 eV. That figure comes from a run that broke down, so it is no result.", "In the supercell the potential has 2.49 eV for the saddle that limits its own easiest path, and on the same structures, with no atom moved, a second potential, PET-OMat, has 2.22 eV.", "The remaining notes are on the crystal's structure and ground state.", "In r²SCAN+rVV10, a gap as narrow as this crystal's is often half the real one, or less."]}, "run_times": {"this_property": ["HSE06 single point (16 atoms, 2×2×2 k-mesh): 14 s on 16 vCPUs (AMD EPYC).", "HSE06 single point, 14 runs (63 atoms, 4 k-points, charged cell): 61 s to 1.8 min each on 32 vCPUs (AMD EPYC), summing to 20 min.", "r²SCAN+rVV10 single point (16 atoms, 2×2×2 k-mesh): 8 s on 4 vCPUs (AMD EPYC).", "r²SCAN+rVV10 single point, 10 runs (63 atoms, 4 k-points, charged cell): 15 to 31 s each on 16 vCPUs, summing to 3.5 min.", "The learned potential PET-MAD, relaxations and nudged elastic bands for a vacancy's hops, then single points of the smaller cell in PET-OMat (63 atoms, at least 6 paths, minima and saddles relaxed again with 255 atoms): 11 min on 16 vCPUs (AMD EPYC).", "The learned potential PET-MAD, finite-difference Hessian to precondition DFT's steps, 3 runs (63 atoms): 54 to 57 s each on 4 vCPUs (AMD EPYC), summing to 2.8 min.", "HSE06 single point, 12 runs (63 atoms, 4 k-points, charged cell): 16 to 26 min each on 32 vCPUs (AMD EPYC), summing to 4.0 h.", "Together these used 142 vCPU-hours."]}}